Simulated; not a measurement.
{"formula": "K2FeGe3Se8", "space_group": "P2_1", "property": "relaxed structure and ground state", "method": {"name": "PBE+U (U = 3.5 eV on Fe)", "program": "dft", "in_general": "The crystal is relaxed with density functional theory in a plane-wave PAW code, using PBE+U, with spin. That is PBE, a GGA functional, with Dudarev's U of 2.4 eV on V, 2.8 eV on Cr, 3.9 eV on Mn, 3.5 eV on Fe, 3.32 eV on Co, 6.2 eV on Ni, 4.38 eV on Mo and 6.2 eV on W. DFT starts from a learned potential's guess (PET-MAD or PET-OMat) where that lies near the starting structure, and from the starting structure too where the guess goes far. A few collinear magnetic orders are tried wherever a moment survives, and the relaxation keeps the starting symmetry unless such an order, or an order of the orbitals, lowers it. All this is at 0 K, for perfectly ordered crystals, without zero-point energy, spin–orbit coupling or long-range dispersion forces. Each U acts on the metal's d orbitals, made orthogonal to its neighbours' orbitals. The values are those that Wang et al. use (2021, Sci. Rep. 11, 15496), but we refitted V's, Cr's and Fe's to measured enthalpies, since theirs act on other orbitals and are too strong on these. With a U the d electrons can settle in several states. So where a magnetic ion's electrons have a choice of orbitals, or a magnet has little or no gap, the DFT code searches for the lowest state within the cell. Where its orbitals have less symmetry than the crystal, the atoms are free to follow.", "caveats": ["The U was chosen for oxides and halides. In our tests with r²SCAN and its own U on 17 magnetic insulators of Cr to Ni with S, Se or Te, the gaps missed the measured ones by 0.6 eV on average with that U, and by 0.7 without. Those of Cr and Mn stayed too narrow, and those of FePS₃, La₂Co₂O₃Se₂ and NiS₂ became about 1 eV too wide. It also gave gaps of about 1.5 eV to NiS, which is probably a metal (Panda et al., arXiv:1311.7443), and to FeS as it relaxed from NiS's structure, though its real form has 0.04 (quoted by Ricci and Bousquet, arXiv:1511.01327)."]}, "notes": ["The U was chosen for oxides and halides. In our tests with r²SCAN and its own U on 17 magnetic insulators of Cr to Ni with S, Se or Te, the gaps missed the measured ones by 0.6 eV on average with that U, and by 0.7 without. Those of Cr and Mn stayed too narrow, and those of FePS₃, La₂Co₂O₃Se₂ and NiS₂ became about 1 eV too wide. It also gave gaps of about 1.5 eV to NiS, which is probably a metal (Panda et al., arXiv:1311.7443), and to FeS as it relaxed from NiS's structure, though its real form has 0.04 (quoted by Ricci and Bousquet, arXiv:1511.01327)."], "caution": "Some of these results are doubtful; see the notes after them.", "structure": {"cell": {"a": 7.577, "b": 12.999, "c": 17.921, "beta": 96.9}, "sites": [["K", "2a", 0.2152, 0, 0.0769], ["K", "2a", 0.2289, 0.6082, 0.5693], ["K", "2a", 0.2492, 0.6666, 0.2022], ["K", "2a", 0.2459, 0.9575, 0.6939], ["Fe", "2a", 0.0064, 0.3116, 0.0943], ["Fe", "2a", 0.4422, 0.8148, 0.3881], ["Ge", "2a", 0.0527, 0.2864, 0.6005], ["Ge", "2a", 0.2493, 0.2705, 0.9292], ["Ge", "2a", 0.2728, 0.2461, 0.2674], ["Ge", "2a", 0.2766, 0.3498, 0.4305], ["Ge", "2a", 0.3189, 0.3735, 0.7729], ["Ge", "2a", 0.4885, 0.8356, 0.8897], ["Se", "2a", 0.006, 0.8712, 0.5227], ["Se", "2a", 0.0364, 0.1717, 0.1909], ["Se", "2a", 0.0348, 0.7365, 0.0364], ["Se", "2a", 0.0685, 0.4316, 0.687], ["Se", "2a", 0.1984, 0.683, 0.3886], ["Se", "2a", 0.2329, 0.9395, 0.8893], ["Se", "2a", 0.2243, 0.4233, 0.3049], ["Se", "2a", 0.2552, 0.4388, 0.1004], ["Se", "2a", 0.2765, 0.1949, 0.8067], ["Se", "2a", 0.2953, 0.448, 0.8954], ["Se", "2a", 0.3142, 0.173, 0.393], ["Se", "2a", 0.3114, 0.186, 0.6052], ["Se", "2a", 0.3998, 0.908, 0.2638], ["Se", "2a", 0.4375, 0.7338, 0.7737], ["Se", "2a", 0.483, 0.932, 0.5002], ["Se", "2a", 0.4915, 0.2024, 0.0139]], "relaxed_in": "PBE+U (U = 3.5 eV on Fe)", "starting_structure": "a calculated one from the Materials Project", "before_relaxation": {"space_group": "P2_1", "cell": {"a": 7.582, "b": 12.625, "c": 17.846, "beta": 95.96}, "sites": [["K", "2a", 0.2229, 0, 0.0796], ["K", "2a", 0.2371, 0.6272, 0.5769], ["K", "2a", 0.2416, 0.6771, 0.2055], ["K", "2a", 0.258, 0.961, 0.6949], ["Fe", "2a", 0.0072, 0.3177, 0.0915], ["Fe", "2a", 0.4475, 0.8212, 0.3933], ["Ge", "2a", 0.0466, 0.2978, 0.5969], ["Ge", "2a", 0.2521, 0.2724, 0.9267], ["Ge", "2a", 0.2663, 0.2475, 0.2649], ["Ge", "2a", 0.2718, 0.3609, 0.4273], ["Ge", "2a", 0.3112, 0.3852, 0.7688], ["Ge", "2a", 0.4876, 0.8374, 0.8935], ["Se", "2a", 0.0084, 0.8927, 0.5247], ["Se", "2a", 0.0278, 0.1772, 0.1863], ["Se", "2a", 0.0289, 0.7333, 0.034], ["Se", "2a", 0.0569, 0.4449, 0.6875], ["Se", "2a", 0.2132, 0.6924, 0.3937], ["Se", "2a", 0.2235, 0.943, 0.8922], ["Se", "2a", 0.2246, 0.4322, 0.2998], ["Se", "2a", 0.2452, 0.4403, 0.0973], ["Se", "2a", 0.2774, 0.1991, 0.8014], ["Se", "2a", 0.2897, 0.4571, 0.894], ["Se", "2a", 0.2993, 0.1762, 0.3925], ["Se", "2a", 0.3161, 0.1976, 0.6], ["Se", "2a", 0.4106, 0.922, 0.2736], ["Se", "2a", 0.4441, 0.7281, 0.7779], ["Se", "2a", 0.4829, 0.9402, 0.5033], ["Se", "2a", 0.4987, 0.2022, 0.0069]]}}, "values": {"volume_Å3_per_atom": 31.29, "density_g_per_cm3": 3.73, "band_gap_eV": 1.33, "least_direct_gap_eV": 1.33, "magnetic_order": "ferrimagnetic", "net_spin_moment_μB_per_formula_unit": 0.0, "largest_atomic_spin_moment_μB": 3.45}, "notes_on_the_results": {"notes": ["Relaxed K₂FeGe₃Se₈: space group P2_1, 56 atoms in the primitive cell, 31.29 Å³ per atom, 3.73 g/cm³", "Neighbours: K1 has 8 Se at 3.41 to 4.03 Å [2 more Se at 4.55 to 4.65 Å]. K2 has 6 Se at 3.36 to 3.86 Å [1 more Se at 4.15 Å]. K3 has 7 Se at 3.34 to 3.98 Å and 1 Fe at 3.97 Å [2 more Se at 4.51 to 4.57 Å]. K4 has 8 Se at 3.43 to 4.11 Å and 1 Ge at 4.08 Å [1 more Se at 4.57 Å]. Fe1 and Fe2 have 4 Se at 2.50 to 2.52 Å [FeSe₄ tetrahedron, angles 95 to 116°]. Ge1, Ge2, Ge3, Ge4, Ge5 and Ge6 have 4 Se at 2.33 to 2.46 Å [GeSe₄ tetrahedron, angles 97 to 118°]. Se1, Se7 and Se9 have 2 Ge at 2.41 to 2.46 Å (82 to 101° apart) and 3 K at 3.55 to 4.04 Å. Se2, Se8 and Se12 have 1 Ge at 2.33 to 2.35 Å, 1 Fe at 2.50 Å (Ge–Se–Fe 96 to 104°) and 1 K at 3.41 to 3.48 Å. Se3 has 1 Ge at 2.35 Å, 1 Fe at 2.52 Å (Ge–Se–Fe 99°) and 3 K (1 at 3.34, 1 at 3.73 and 1 at 4.03 Å). Se4, Se11, Se14 and Se16 have 2 Ge at 2.40 to 2.45 Å (83 to 100° apart) and 1 K at 3.44 to 3.63 Å. Se5, Se6 and Se13 have 1 Ge at 2.35 to 2.36 Å, 1 Fe at 2.50 to 2.52 Å (Ge–Se–Fe 98 to 103°) and 2 K at 3.36 to 3.67 Å. Se10 has 2 Ge at 2.42 and 2.43 Å (83° apart) and 2 K at 3.74 and 4.02 Å. Se15 has 1 Ge at 2.34 Å, 1 Fe at 2.51 Å (Ge–Se–Fe 99°) and 2 K at 3.49 and 4.11 Å. The shortest Ge–Ge distance is 3.21 Å and Fe–Ge 3.59 Å.", "DFT ends in this structure both from the starting structure and from a learned potential's guess.", "Formation energy: not given, since in PBE+U it is measured from an energy of Fe fitted to oxides and halides, which may not hold here. In our tests in r²SCAN+U such fitted energies put FeS₂, MoS₂, VN, WC and NiAl 0.3 to 0.6 eV per atom above their measured enthalpies.", "Energy above competing phases: not given, for the same reason.", "Magnetism: ferrimagnetic, with no net moment. Its opposed Fe moments are equal, as in an antiferromagnet, and it counts as ferrimagnetic only because no symmetry relates their sites. Spins are parallel out to 7.63 Å, and opposed in all of the Fe1–Fe2 pairs at 8.73 Å and in all at 8.79 Å. The moments within atomic spheres, whose radii are about 0.4 of each atom's shortest bond and so grow with it, are Fe1 3.45, Fe2 −3.45 μB. The spins lie 7.3 Å or more apart and hardly couple, so they would be paramagnetic at all but the lowest temperatures.", "No state is clearly lower than this one, of those found from 23 collinear starts. On the structure relaxed from parallel spins, rougher runs with fewer k-points give the states these energies in meV per Fe, by the share of pairs that are opposed: all of Fe1–Fe1 at 7.32 Å, all at 7.58 Å, none of Fe2–Fe2 at 7.63 Å and all of Fe1–Fe2 at 8.73 Å, −2.0; all of Fe1–Fe1 at 7.32 Å, all at 7.58 Å, all of Fe2–Fe2 at 7.63 Å and all of Fe1–Fe2 at 8.73 Å, −1.8; none of Fe1–Fe1 at 7.32 Å, all at 7.58 Å, all of Fe2–Fe2 at 7.63 Å and none of Fe1–Fe2 at 8.73 Å, −1.8; this order (none of Fe1–Fe1 at 7.32 Å, none at 7.58 Å, none of Fe2–Fe2 at 7.63 Å and all of Fe1–Fe2 at 8.73 Å), −1.0; parallel, 0. With the full k-points, and relaxed only where that promised a gain, this state lies 1.0 meV per Fe below parallel spins. Relaxing this order promised next to no gain, so its structure is the one to which the parallel start relaxed. The list leaves out further states, from −1.6 up.", "Occupations of the d shells' natural orbitals, out of 1 for each spin, with U = 3.5 eV on Fe: Fe1, majority 1.00 × 2, 0.99 × 3 and minority 0.97, 0.14, 0.13, 0.10, 0.05; Fe2, majority 1.00 × 2, 0.99 × 3 and minority 0.97, 0.15, 0.13, 0.09, 0.05.", "These electrons may settle in several states, and this is the lowest that a search found in this cell.", "Band gap (PBE+U): 1.33 eV, direct, at Γ. Both edges belong to the spin of the positive moments. The valence bands are as high at the zone-boundary point k = (0, 0, 0.5), to within 0.01 eV. Here k is in the reciprocal axes of the conventional cell."], "on_the_method": {"caveats": ["Formation energy: not given, since in PBE+U it is measured from an energy of Fe fitted to oxides and halides, which may not hold here. In our tests in r²SCAN+U such fitted energies put FeS₂, MoS₂, VN, WC and NiAl 0.3 to 0.6 eV per atom above their measured enthalpies."]}}, "run_times": {"this_calculation": ["The learned potential PET-OMat, first guess at the structure, which DFT may not use (56 atoms): 21 s on 4 vCPUs (AMD EPYC).", "PBE+U single point, 36 runs (spin-polarised): from 23 s (56 atoms, 4 k-points, light settings) to 7.5 min (56 atoms, 36 k-points) on 16 vCPUs, summing to 47 min.", "PBE+U single point (56 atoms, 4 k-points, light settings): 87 s on 4 vCPUs (Intel Xeon).", "PBE+U single point, 2 runs (112 atoms, 18 k-points, spin-polarised): 3.7 to 6.6 min each on 32 vCPUs (AMD EPYC).", "PBE+U search for the lowest filling of the orbitals, 2 runs (56 atoms, 2 k-points, spin-polarised, light settings): 3.1 to 4.7 min each on 16 vCPUs (AMD EPYC).", "PBE+U search for the lowest filling of the orbitals (56 atoms, 2 k-points, spin-polarised, light settings): 4.4 min on 4 vCPUs (AMD EPYC).", "PBE+U relaxation, 2 runs (56 atoms, spin-polarised): 80 s (4 k-points, 6 steps) and 2.6 min (6 k-points, 8 steps) on 16 vCPUs (AMD EPYC).", "PBE+U single point with band energies, 2 runs (56 atoms, 36 k-points, spin-polarised): 3.1 min (bands at 10 k-points) and 5.7 min (bands at 32 k-points) on 16 vCPUs (AMD EPYC).", "Together these used 24 vCPU-hours."]}}